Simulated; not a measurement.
{"formula": "HfTiN", "space_group": "Pmn2_1", "property": "relaxed structure and formation energy", "method": {"name": "r²SCAN", "program": "dft", "known_error": "On compounds other than oxides and halides in our tests, it missed measured formation enthalpies by 0.06 eV per atom and volumes by 1.6% on average. Its competing phases and elements may have used one too. Put on one zero, their energies agreed within 0.13 meV per atom in nine of ten, but about one magnetic run in fifty ended in another state."}, "notes": ["The values with spin–orbit coupling rest on a further run, with no atom moved. All the others leave it out.", "The hull is built from a list of measured and predicted phases of these elements, in the same method. Most of those were relaxed by a learned potential and then loosely by DFT, which in a few left the potential's cell as it was.", "In our tests the cohesive energies of 22 transition metals missed by 0.4 eV per atom on average, and a compound carries its elements' errors in proportion.", "The states at the Fermi level are averaged over about 0.1 eV.", "The formation energy is relative to hcp Hf, ω-Ti (lower in r²SCAN than its usual form) and N₂ molecules."], "structure": {"cell": {"a": 3.136, "b": 5.213, "c": 5.074}, "sites": [["Hf", "2a", 0, 0.0635, 0], ["Ti", "2a", 0, 0.4346, 0.4419], ["N", "2a", 0, 0.7293, 0.7275]], "relaxed_in": "r²SCAN", "before_relaxation": {"source": "a calculated one from the Open Quantum Materials Database", "space_group": "Pmn2_1", "cell": {"a": 3.15, "b": 5.12, "c": 5.166}, "sites": [["Hf", "2a", 0, 0.0475, 0], ["Ti", "2a", 0, 0.4542, 0.4087], ["N", "2a", 0, 0.7319, 0.7094]]}}, "values": {"formation_energy_eV_per_atom": -1.363, "energy_above_hull_meV_per_atom": 50, "cohesive_energy_eV_per_atom": 6.64, "band_gap_eV": 0.0, "states_at_fermi_level_per_eV_per_atom": 0.44, "unenhanced_sommerfeld_coefficient_mJ_per_K2_per_mol_of_atoms": 1.03, "density_g_per_cm3": 9.62, "volume_Å3_per_atom": 13.83, "magnetic_order": "none", "formation_energy_with_spin_orbit_eV_per_atom": -1.364, "band_gap_with_spin_orbit_eV": 0.0, "states_at_fermi_level_with_spin_orbit_per_eV_per_atom": 0.44, "dimensions_of_bonding": 3, "is_polar": true, "nearest_neighbours_Å": {"Ti–N": 2.09, "Hf–N": 2.22}, "neighbours": {"Hf": "3 N (1 at 2.22 and 2 at 2.23 Å), 6 Ti at 2.96 to 3.43 Å and 6 Hf (4 at 3.06 and 2 at 3.14 Å)", "Ti": "3 N (2 at 2.09 and 1 at 2.11 Å), 6 Hf at 2.96 to 3.43 Å and 6 Ti (4 at 3.06 and 2 at 3.14 Å)", "N": "3 Ti (2 at 2.09 and 1 at 2.11 Å) and 3 Hf (1 at 2.22 and 2 at 2.23 Å) [NTi₃Hf₃ octahedron, angles 87 to 97°]"}, "lowest_mixture_of_other_formulas": [{"formula": "HfTi2N2", "space_group": "Immm", "share_of_atoms": 0.417, "formation_energy_eV_per_atom": -1.675, "structure_is_from": "Alexandria"}, {"formula": "Hf3N", "space_group": "P6_322", "share_of_atoms": 0.333, "formation_energy_eV_per_atom": -1.051, "structure_is_from": "Alexandria"}, {"formula": "Ti2N", "space_group": "P4_2/mnm", "share_of_atoms": 0.25, "formation_energy_eV_per_atom": -1.458, "structure_is_from": "the Materials Project"}], "energy_above_that_mixture_meV_per_atom": 50}, "notes_on_the_results": {"notes": ["DFT reaches this structure both by itself and after a learned potential has taken the relaxation's first steps. No distortion of lower symmetry was looked for, except any that an order of spins or orbitals brings, so the crystal may be unstable against one.", "Through its 3 N, Hf shares an edge with 1 Ti, and corners with 6 Hf (Hf–N–Hf 87 to 90°) and 7 Ti. Through its 3 N, Ti shares an edge with 1 Hf, and corners with 7 Hf and 6 Ti (Ti–N–Ti 93 to 97°).", "Another structure of this formula, one from OQMD in space group Cmmm, lies 30 meV per atom below the crystal. That structure has a formation energy of −1.394 eV per atom and 13.8 Å³ per atom, and is listed with 6 atoms in its primitive cell. On its own mesh of k-points, that structure's gap is zero in r²SCAN.", "No lower state came from starting with parallel or opposed spins."]}, "run_times": {"relaxation_and_ground_state": ["The learned potential PET-MAD, first guess at the structure, which DFT may not use (6 atoms): 10 s on 4 vCPUs (AMD EPYC).", "r²SCAN single point, 12 runs: from 8 s (6 atoms, 400 k-points, light settings) to 42 s (12 atoms, 192 k-points, spin-polarised, light settings) on 4 vCPUs (AMD EPYC), summing to 3.6 min.", "r²SCAN single point, 2 runs (12 atoms, spin-polarised, light settings): 22 s (6×6×6 k-mesh) and 23 s (200 k-points) on 16 vCPUs (AMD EPYC).", "r²SCAN relaxation, 2 runs (6 atoms): 24 s (180 k-points, 10 steps) and 45 s (450 k-points, 12 steps) on 4 vCPUs (AMD EPYC).", "r²SCAN single point with band energies (6 atoms, 540 k-points, bands at 430 k-points): 10 s on 16 vCPUs (AMD EPYC).", "r²SCAN single point with density of states (6 atoms, 250 k-points, 2,000-point k-mesh for the density of states): 23 s on 4 vCPUs (AMD EPYC).", "r²SCAN+SOC single point with density of states (6 atoms, 250 k-points, 2,000-point k-mesh for the density of states): 31 s on 16 vCPUs (AMD EPYC).", "Together these used 44 vCPU-minutes."]}}